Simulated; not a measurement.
{"series": "A molecule breaks one of a surface atom's bonds (the etchant: HCl; the proton's relay: none; the surface: amorphous Si₂N₂O with 1.7 NH₂, 3.4 OH and 3.4 NH per nm²; the site: 1; the bond: to *O (a back bond); the atom's bonds to the solid: 3)", "what_changes": "the atom's end groups", "about": "These values are gathered from the members' own records, and the series may have further members that aren't given here. A pair of members is compared in the methods that have both. The methods disagree on it if two put it in opposite orders, each by more than any stated margin, and it's otherwise too close to tell if one is within that margin. Signs are counted likewise. A percentage is null where the mean size is within the margin. Agreement between methods doesn't show that they're right.", "quantities": [{"quantity": "the barrier from the lowest earlier minimum on the surface to the saddle, in eV", "methods_and_checks": ["Plane-wave PAW DFT on slabs in VASP 6.6.1, with no zero-point terms. A learned potential proposed the structures, r²SCAN+rVV10 converged them, and any other method is a single point on those. Where 17 saddles from the same search were set against experiments, mostly for small molecules on silicon and metals, r²SCAN+rVV10's energy from the gas was off by 0.38 eV on average (70% of their mean size), and too low in 16. Against seven measured activation energies of eliminations from silanes, halodisilanes and germanes in the gas, r²SCAN+rVV10 with zero-point terms was off by 0.18 eV on average (8%), and missed our mark on the changes between like reactions (0.28 eV off, or about 100% of their mean size). On those molecules ωB97M-V (7%) and CCSD(T) (5%) met our marks. The highest step of one atom's removal didn't predict the measured activation energies of eight whole etches of Si and SiO₂, and missed our mark. Three of those, all by halogens or their atoms, had a stage for which no path to a stable product was found, and the other five were off by 0.8 eV on average (about 80%). These checks, and any counts of repeated searches, are from calculations in our DFT code, another code. The quickest 26 of 28 steps that were searched afresh in both codes had the same sort of outcome, though in one a search found only a part of the path. Their r²SCAN+rVV10 barriers and other energies differed by a mean 0.018 eV (under 2%), and by at most 0.05 eV but for two reaction energies (0.13 and 0.28 eV), whose searches probably found different products. The other 2 weren't compared. RPBE has no dispersion term, so can put a state that dispersion binds, as it does a large adsorbed molecule, far too high. The methods' agreement is therefore also counted without it."], "members": [{"note": "Its own record lists a doubt. Its path starts with one bond already parted, for which no saddle was located. In its adsorbed complex a proton is shared or has passed to a base.", "r²SCAN+rVV10": 1.79, "HSE06-D3(BJ)": 1.84, "rev-vdW-DF2": 1.67, "RPBE": 1.86}, {"note": "Its own record lists a doubt. In its adsorbed complex a proton is shared or has passed to a base.", "r²SCAN+rVV10": 1.89, "HSE06-D3(BJ)": 1.94, "rev-vdW-DF2": 1.79, "RPBE": 2.08}]}, {"quantity": "the largest rise on the whole way from the reactants to the products, any desorption included, in eV", "methods_and_checks": ["Plane-wave PAW DFT on slabs in VASP 6.6.1, with no zero-point terms. A learned potential proposed the structures, r²SCAN+rVV10 converged them, and any other method is a single point on those. Where 17 saddles from the same search were set against experiments, mostly for small molecules on silicon and metals, r²SCAN+rVV10's energy from the gas was off by 0.38 eV on average (70% of their mean size), and too low in 16. Against seven measured activation energies of eliminations from silanes, halodisilanes and germanes in the gas, r²SCAN+rVV10 with zero-point terms was off by 0.18 eV on average (8%), and missed our mark on the changes between like reactions (0.28 eV off, or about 100% of their mean size). On those molecules ωB97M-V (7%) and CCSD(T) (5%) met our marks. The highest step of one atom's removal didn't predict the measured activation energies of eight whole etches of Si and SiO₂, and missed our mark. Three of those, all by halogens or their atoms, had a stage for which no path to a stable product was found, and the other five were off by 0.8 eV on average (about 80%). These checks, and any counts of repeated searches, are from calculations in our DFT code, another code. The quickest 26 of 28 steps that were searched afresh in both codes had the same sort of outcome, though in one a search found only a part of the path. Their r²SCAN+rVV10 barriers and other energies differed by a mean 0.018 eV (under 2%), and by at most 0.05 eV but for two reaction energies (0.13 and 0.28 eV), whose searches probably found different products. The other 2 weren't compared. RPBE has no dispersion term, so can put a state that dispersion binds, as it does a large adsorbed molecule, far too high. The methods' agreement is therefore also counted without it."], "members": [{"note": "Its own record lists a doubt. Its path starts with one bond already parted, for which no saddle was located. In its adsorbed complex a proton is shared or has passed to a base.", "r²SCAN+rVV10": 1.79, "HSE06-D3(BJ)": 1.84, "rev-vdW-DF2": 1.67, "RPBE": 1.86}, {"note": "Its own record lists a doubt. In its adsorbed complex a proton is shared or has passed to a base.", "r²SCAN+rVV10": 1.89, "HSE06-D3(BJ)": 1.94, "rev-vdW-DF2": 1.79, "RPBE": 2.08}]}, {"quantity": "the saddle's energy from the gas, in eV", "methods_and_checks": ["Plane-wave PAW DFT on slabs in VASP 6.6.1, with no zero-point terms. A learned potential proposed the structures, r²SCAN+rVV10 converged them, and any other method is a single point on those. Where 17 saddles from the same search were set against experiments, mostly for small molecules on silicon and metals, r²SCAN+rVV10's energy from the gas was off by 0.38 eV on average (70% of their mean size), and too low in 16. Against seven measured activation energies of eliminations from silanes, halodisilanes and germanes in the gas, r²SCAN+rVV10 with zero-point terms was off by 0.18 eV on average (8%), and missed our mark on the changes between like reactions (0.28 eV off, or about 100% of their mean size). On those molecules ωB97M-V (7%) and CCSD(T) (5%) met our marks. The highest step of one atom's removal didn't predict the measured activation energies of eight whole etches of Si and SiO₂, and missed our mark. Three of those, all by halogens or their atoms, had a stage for which no path to a stable product was found, and the other five were off by 0.8 eV on average (about 80%). These checks, and any counts of repeated searches, are from calculations in our DFT code, another code. The quickest 26 of 28 steps that were searched afresh in both codes had the same sort of outcome, though in one a search found only a part of the path. Their r²SCAN+rVV10 barriers and other energies differed by a mean 0.018 eV (under 2%), and by at most 0.05 eV but for two reaction energies (0.13 and 0.28 eV), whose searches probably found different products. The other 2 weren't compared. RPBE has no dispersion term, so can put a state that dispersion binds, as it does a large adsorbed molecule, far too high. The methods' agreement is therefore also counted without it."], "members": [{"note": "Its own record lists a doubt. Its path starts with one bond already parted, for which no saddle was located. In its adsorbed complex a proton is shared or has passed to a base.", "r²SCAN+rVV10": 0.96, "HSE06-D3(BJ)": 1.02, "rev-vdW-DF2": 0.91, "RPBE": 1.51}, {"note": "Its own record lists a doubt. In its adsorbed complex a proton is shared or has passed to a base.", "r²SCAN+rVV10": 0.97, "HSE06-D3(BJ)": 1.04, "rev-vdW-DF2": 0.94, "RPBE": 1.65}]}, {"quantity": "the adsorption energy, in eV", "methods_and_checks": ["Plane-wave PAW DFT on slabs in VASP 6.6.1, with no zero-point terms. A learned potential proposed the structures, r²SCAN+rVV10 converged them, and any other method is a single point on those. Where 17 saddles from the same search were set against experiments, mostly for small molecules on silicon and metals, r²SCAN+rVV10's energy from the gas was off by 0.38 eV on average (70% of their mean size), and too low in 16. Against seven measured activation energies of eliminations from silanes, halodisilanes and germanes in the gas, r²SCAN+rVV10 with zero-point terms was off by 0.18 eV on average (8%), and missed our mark on the changes between like reactions (0.28 eV off, or about 100% of their mean size). On those molecules ωB97M-V (7%) and CCSD(T) (5%) met our marks. The highest step of one atom's removal didn't predict the measured activation energies of eight whole etches of Si and SiO₂, and missed our mark. Three of those, all by halogens or their atoms, had a stage for which no path to a stable product was found, and the other five were off by 0.8 eV on average (about 80%). These checks, and any counts of repeated searches, are from calculations in our DFT code, another code. The quickest 26 of 28 steps that were searched afresh in both codes had the same sort of outcome, though in one a search found only a part of the path. Their r²SCAN+rVV10 barriers and other energies differed by a mean 0.018 eV (under 2%), and by at most 0.05 eV but for two reaction energies (0.13 and 0.28 eV), whose searches probably found different products. The other 2 weren't compared. RPBE has no dispersion term, so can put a state that dispersion binds, as it does a large adsorbed molecule, far too high. The methods' agreement is therefore also counted without it."], "members": [{"note": "Its own record lists a doubt. Its path starts with one bond already parted, for which no saddle was located. In its adsorbed complex a proton is shared or has passed to a base.", "r²SCAN+rVV10": -0.83, "HSE06-D3(BJ)": -0.82, "rev-vdW-DF2": -0.76, "RPBE": -0.35}, {"note": "Its own record lists a doubt. In its adsorbed complex a proton is shared or has passed to a base.", "r²SCAN+rVV10": -0.92, "HSE06-D3(BJ)": -0.91, "rev-vdW-DF2": -0.85, "RPBE": -0.43}]}, {"quantity": "the reaction energy, in eV", "methods_and_checks": ["Plane-wave PAW DFT on slabs in VASP 6.6.1, with no zero-point terms. A learned potential proposed the structures, r²SCAN+rVV10 converged them, and any other method is a single point on those. Where 17 saddles from the same search were set against experiments, mostly for small molecules on silicon and metals, r²SCAN+rVV10's energy from the gas was off by 0.38 eV on average (70% of their mean size), and too low in 16. Against seven measured activation energies of eliminations from silanes, halodisilanes and germanes in the gas, r²SCAN+rVV10 with zero-point terms was off by 0.18 eV on average (8%), and missed our mark on the changes between like reactions (0.28 eV off, or about 100% of their mean size). On those molecules ωB97M-V (7%) and CCSD(T) (5%) met our marks. The highest step of one atom's removal didn't predict the measured activation energies of eight whole etches of Si and SiO₂, and missed our mark. Three of those, all by halogens or their atoms, had a stage for which no path to a stable product was found, and the other five were off by 0.8 eV on average (about 80%). These checks, and any counts of repeated searches, are from calculations in our DFT code, another code. The quickest 26 of 28 steps that were searched afresh in both codes had the same sort of outcome, though in one a search found only a part of the path. Their r²SCAN+rVV10 barriers and other energies differed by a mean 0.018 eV (under 2%), and by at most 0.05 eV but for two reaction energies (0.13 and 0.28 eV), whose searches probably found different products. The other 2 weren't compared. RPBE has no dispersion term, so can put a state that dispersion binds, as it does a large adsorbed molecule, far too high. The methods' agreement is therefore also counted without it."], "members": [{"note": "Its own record lists a doubt. In its adsorbed complex a proton is shared or has passed to a base. It's to the lowest product found. The path's own is -0.02 eV in r²SCAN+rVV10.", "r²SCAN+rVV10": -0.36, "HSE06-D3(BJ)": -0.35, "rev-vdW-DF2": -0.32, "RPBE": 0.0}, {"note": "Its own record lists a doubt. In its adsorbed complex a proton is shared or has passed to a base. It's to the lowest product found. The path's own is -0.19 eV in r²SCAN+rVV10.", "r²SCAN+rVV10": -0.35, "HSE06-D3(BJ)": -0.33, "rev-vdW-DF2": -0.31, "RPBE": 0.03}]}]}